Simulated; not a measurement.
{"formula": "WNi9Ga2", "space_group": "P4/mmm", "property": "Bader charges", "method": {"name": "r²SCAN, with Bader's analysis of the density", "program": "our DFT code", "known_error": "In our tests on over 100 crystals, our DFT code's and VASP's mean charges of an element differed by 0.01 e in the median, and by about 0.3 e at most, in perchlorates, where our DFT code's match a calculation with all the electrons."}, "notes": ["Sites are numbered by element in the order of the structure's list, and are given only where an element's atoms differ by 0.05 e or more.", "A Bader charge is not an oxidation state: in a salt it's usually smaller, and in an alloy it also counts how the atoms share the space.", "Our own script averages the atoms' charges, and gives any maximum of the density on a bond between two like atoms of a non-metal or metalloid to those atoms.", "Electrons between the atoms, as in an electride, count as an atom's unless the density has a maximum there.", "The values leave out spin–orbit coupling."], "structure": {"cell": {"a": 3.567, "c": 10.59}, "sites": [["W", "1a", 0, 0, 0], ["Ni", "1c", 0.5, 0.5, 0], ["Ni", "2e", 0, 0.5, 0.5], ["Ni", "2h", 0.5, 0.5, 0.3336], ["Ni", "4i", 0, 0.5, 0.166], ["Ga", "2g", 0, 0, 0.3391]], "relaxed_in": "r²SCAN", "starting_structure": "a calculated one, made by putting other elements into a structure from the Materials Project or the Crystallography Open Database and relaxing it with the learned potential PET-OMat"}, "values": {"mean_charges_e": {"W": 0.87, "Ni": -0.19, "Ga": 0.43}, "charges_of_unlike_sites_e": {"Ni1": -0.26, "Ni2": -0.17, "Ni3": -0.16, "Ni4": -0.21}, "mean_basin_volumes_Å3": {"W": 13.1, "Ni": 11.0, "Ga": 11.2}}, "ground_state": {"method": "r²SCAN", "program": "our DFT code", "energy_above_hull_meV_per_atom": 0, "magnetic_order": "none"}, "run_times": {"this_property": ["Our DFT code, r²SCAN single point with Bader charges (12 atoms, 726 k-points): 67 s on 4 vCPUs (AMD EPYC)."]}}